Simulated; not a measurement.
{"formula": "La3Pd2Cu9", "space_group": "Immm", "property": "Bader charges", "method": {"name": "r²SCAN, with Bader's analysis of the density", "program": "our DFT code", "known_error": "In our tests on over 100 crystals, our DFT code's and VASP's mean charges of an element differed by 0.01 e in the median, and by about 0.3 e at most, in perchlorates, where our DFT code's match a calculation with all the electrons."}, "notes": ["Sites are numbered by element in the order of the structure's list, and are given only where an element's atoms differ by 0.05 e or more.", "A Bader charge is not an oxidation state: in a salt it's usually smaller, and in an alloy it also counts how the atoms share the space.", "Our own script averages the atoms' charges, and gives any maximum of the density on a bond between two like atoms of a non-metal or metalloid to those atoms.", "Electrons between the atoms, as in an electride, count as an atom's unless the density has a maximum there."], "values": {"mean_charges_e": {"La": 1.47, "Pd": -0.69, "Cu": -0.34}, "charges_of_unlike_sites_e": {"La1": 1.52, "La2": 1.44, "Cu1": -0.13, "Cu2": -0.31, "Cu3": -0.42}, "mean_basin_volumes_Å3": {"La": 20.9, "Pd": 19.2, "Cu": 15.6}}, "structure": {"cell": {"a": 4.237, "b": 8.953, "c": 12.708}, "sites": [["La", "2a", 0, 0, 0], ["La", "4i", 0, 0, 0.3052], ["Pd", "4h", 0, 0.1985, 0.5], ["Cu", "2d", 0.5, 0, 0.5], ["Cu", "8l", 0, 0.2779, 0.1219], ["Cu", "8l", 0, 0.3523, 0.324]], "relaxed_in": "r²SCAN", "starting_structure": "a calculated one from the Alexandria database"}, "ground_state": {"method": "r²SCAN", "program": "our DFT code", "energy_above_hull_meV_per_atom": 59, "magnetic_order": "none"}, "run_times": {"this_property": ["Our DFT code, r²SCAN single point with Bader charges (14 atoms, 400 k-points): 18 s on 16 vCPUs (AMD EPYC)."]}}